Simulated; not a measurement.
{"formula": "PtS4F", "space_group": "P-1", "property": "relaxed structure and formation energy", "method": {"name": "r²SCAN+rVV10", "program": "our DFT code", "known_error": "On layered crystals in our tests, it missed measured formation enthalpies by 0.08 eV per atom and volumes by 1.9% on average. Its competing phases and elements may have used any of our builds. Put on one zero, their energies agreed within 0.13 meV per atom in nine of ten, but about one magnetic run in fifty ended in another state."}, "notes": ["The values with spin–orbit coupling rest on a further run, with no atom moved. All the others leave it out. In our tests on six compounds, our DFT code and VASP differed by 0.01 eV per atom on average in the coupling's effect on the formation energy.", "The hull is built from a list of measured and predicted phases of these elements, in the same method. Most of those were relaxed by a learned potential and then loosely by DFT, which in a few left the potential's cell as it was.", "In our tests the cohesive energies of 22 transition metals missed by 0.4 eV per atom on average, and a compound carries its elements' errors in proportion.", "A label such as Pt1 counts that element's sites, in the structure's order.", "The formation energy is relative to fcc Pt, orthorhombic S₈ and F₂ molecules.", "Our list of phases has no other structure of this formula, so none was compared.", "In our tests on compounds of Rh, Ir, Pd, Pt or Au with oxygen or a halogen, the gap in r²SCAN+rVV10 was typically 30 to 50% narrower than HSE06's, which may itself be too wide."], "values": {"formation_energy_eV_per_atom": -0.461, "energy_above_hull_meV_per_atom": 142, "cohesive_energy_eV_per_atom": 3.68, "band_gap_eV": 1.85, "gap_is_direct": false, "least_direct_gap_eV": 2.01, "density_g_per_cm3": 4.39, "volume_Å3_per_atom": 21.59, "magnetic_order": "none", "formation_energy_with_spin_orbit_eV_per_atom": -0.449, "band_gap_with_spin_orbit_eV": 1.83, "least_direct_gap_with_spin_orbit_eV": 1.98, "dimensions_of_bonding": 2, "is_polar": false, "nearest_neighbours_Å": {"S–F": 1.66, "S–S": 1.93, "Pt–S": 2.3}, "neighbours": {"Pt1 and Pt2": "4 S at 2.30 to 2.32 Å [PtS₄ square, angles 86 to 94°]", "S1 and S4": "1 S at 2.13 Å and 2 Pt at 2.30 to 2.32 Å", "S2": "2 S at 1.93 and 2.28 Å (107° apart)", "S3": "1 F at 1.66 Å and 1 S at 1.93 Å (F–S–S 106°)", "F": "1 S at 1.66 Å"}, "shortest_distances_of_other_pairs_Å": {"Pt–Pt": 3.84}, "lowest_mixture_of_other_formulas": [{"formula": "PtS2", "space_group": "P-3m1", "share_of_atoms": 0.5, "formation_energy_eV_per_atom": -0.444, "structure_is_from": "the Materials Project"}, {"formula": "S", "share_of_atoms": 0.306}, {"formula": "SF6", "space_group": "C2/m", "share_of_atoms": 0.194, "formation_energy_eV_per_atom": -1.961, "structure_is_from": "the Materials Project"}], "energy_above_that_mixture_meV_per_atom": 142}, "structure": {"cell": {"a": 5.409, "b": 5.529, "c": 9.307, "alpha": 106.23, "beta": 103.36, "gamma": 90.81}, "sites": [["Pt", "1a", 0, 0, 0], ["Pt", "1e", 0.5, 0.5, 0], ["S", "2i", 0.0752, 0.3518, 0.9261], ["S", "2i", 0.1735, 0.143, 0.5576], ["S", "2i", 0.3179, 0.1924, 0.3957], ["S", "2i", 0.3632, 0.851, 0.9258], ["F", "2i", 0.1702, 0.4228, 0.339]], "relaxed_in": "r²SCAN+rVV10", "before_relaxation": {"source": "a calculated one from the Alexandria database", "space_group": "P-1", "cell": {"a": 5.483, "b": 5.585, "c": 10.322, "alpha": 104.8, "beta": 104.54, "gamma": 90.64}, "sites": [["Pt", "1a", 0, 0, 0], ["Pt", "1e", 0.5, 0.5, 0], ["S", "2i", 0.0754, 0.3551, 0.9344], ["S", "2i", 0.169, 0.1435, 0.5483], ["S", "2i", 0.3033, 0.1842, 0.3989], ["S", "2i", 0.3608, 0.8546, 0.9344], ["F", "2i", 0.1489, 0.4069, 0.337]]}}, "notes_on_the_results": {"notes": ["DFT reaches this structure both by itself and after a learned potential has taken the relaxation's first steps. No distortion of lower symmetry was looked for, except any that an order of spins or orbitals brings, so the crystal may be unstable against one.", "The strongest bonds, judged by their lengths, form layers and separate S₄F₂ groups, and the shortest contact between those is S–F at 3.11 Å.", "No moments survive from a start with parallel spins.", "The band gap is indirect, from the zone-boundary point k = (0.5, 0, 0) to a point near k = (0.29, −0.43, 0.34). The least direct gap lies at a point near k = (0.47, 0.03, −0.54). Here k is in the reciprocal axes of the conventional cell."]}, "run_times": {"relaxation_and_ground_state": ["The learned potential PET-MAD, first guess at the structure, which DFT may not use (12 atoms): 15 s on 4 vCPUs (AMD EPYC).", "Our DFT code, r²SCAN+rVV10 single point, 2 runs (12 atoms, 36 k-points, spin-polarised): 7 to 10 s each on 16 vCPUs (AMD EPYC).", "Our DFT code, r²SCAN+rVV10 single point (12 atoms, 24 k-points): 10 s on 4 vCPUs (AMD EPYC).", "Our DFT code, r²SCAN+rVV10 relaxation, 5 runs (12 atoms): from 11 s (24 k-points, 8 steps) to 24 s (36 k-points, 14 steps) on 16 vCPUs (AMD EPYC), summing to 79 s.", "Our DFT code, r²SCAN+rVV10 single point with band energies, 3 runs (12 atoms, 48 k-points): from 6 s (bands at 30 k-points) to 10 s (bands at 154 k-points) on 16 vCPUs (AMD EPYC), summing to 23 s.", "Our DFT code, r²SCAN+rVV10+SOC single point with band energies (12 atoms, 24 k-points, bands at 14 k-points): 8 s on 16 vCPUs (AMD EPYC).", "Together these used 36 vCPU-minutes."]}}